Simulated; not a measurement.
{"formula": "Co2FeGa", "space_group": "P4/mmm", "property": "orbital make-up of the electronic states", "method": {"name": "r²SCAN, with Löwdin's projections of the states", "program": "our DFT code", "known_error": "In our tests on 61 crystals, our DFT code and VASP agreed within 0.05 eV on a centre and 1 point on a share nine times in ten, but another choice of orbitals often changes a share by 10 to 60% of itself, and typically moves a centre by 0.1 eV, or by 0.3 for an early metal's d and 0.7 for a metal's p."}, "notes": ["Our DFT code projects the states on free atoms' orbitals, made orthogonal by Löwdin's method, and our own script averages over energy, so counts and shares are approximate.", "A shell's centre is the mean energy of the middle 80% of its filled states, over all its element's atoms, and its marks are the means around their 10% and 90% points. Its count includes its share of the bonds, so a formally empty shell has one too.", "Energies are from the Fermi level, and states are counted down to −12 eV, or −17 for Ga 4s and Ga 4p. A shell may have gaps between its marks, so its centre is a mean and needn't be a level. Weight in a distant band can pull a mark far out, and the centre too.", "Densities of states are of both spins, and are converged to about 5%, except beside narrow peaks and in dips. Those at the Fermi level are averaged over about 0.1 eV, so beside a steep edge they take in its tail.", "The rest of the states lies in shells that aren't named, such as most elements' outer s, or in no orbital, as between the atoms. Most metals' empty p shells aren't projected on, so their neighbours' counts and shares take in part of that weight.", "The remaining notes are on the crystal's structure and ground state.", "r²SCAN puts the magnetic metals Cr, Fe and Co too low in energy beside many of their compounds, so one that has been made can seem unstable, most of all where that element is among its competing phases.", "r²SCAN can give a metal moments that are too large, or that the real one lacks, and can choose the wrong order."], "values": {"filled_shells": {"Co 3d": {"electrons_per_atom": 7.9, "centre_eV": -2.47, "lower_mark_eV": -4.6, "upper_mark_eV": -1.0}, "Fe 3d": {"electrons_per_atom": 6.6, "centre_eV": -3.54, "lower_mark_eV": -5.4, "upper_mark_eV": -1.7}, "Ga 4s": {"electrons_per_atom": 1.1, "centre_eV": -7.88, "lower_mark_eV": -10.8, "upper_mark_eV": -3.9}, "Ga 4p": {"electrons_per_atom": 2.6, "centre_eV": -4.51, "lower_mark_eV": -8.7, "upper_mark_eV": -1.5}}, "states_at_the_fermi_level_per_eV_per_atom": 0.25, "mean_states_per_eV_per_atom_in_ranges_from_the_fermi_level": {"−1.5 to 0 eV": 0.77, "−0.3 to 0 eV": 0.26, "0 to 0.3 eV": 0.29, "0 to 1.5 eV": 0.84}, "shares_at_the_fermi_level_percent": {"Co 3d": 55, "Ga 4p": 11, "Fe 3d": 10, "Ga 4s": 2, "the rest": 21}, "states_at_the_fermi_level_per_eV_per_atom_of_its_element": {"Co 3d": 0.28, "Fe 3d": 0.1, "Ga 4s": 0.022, "Ga 4p": 0.12}}, "structure": {"cell": {"a": 2.889, "c": 5.583}, "sites": [["Co", "2g", 0, 0, 0.2432], ["Fe", "1c", 0.5, 0.5, 0], ["Ga", "1d", 0.5, 0.5, 0.5]], "relaxed_in": "r²SCAN", "starting_structure": "a calculated one from the Open Quantum Materials Database"}, "ground_state": {"method": "r²SCAN", "program": "our DFT code", "energy_above_hull_meV_per_atom": 43, "magnetic_order": "antiferromagnetic"}, "notes_on_the_results": {"notes": ["Within 1.5 eV of the Fermi level the density of states, per eV and atom and averaged over about 0.1 eV, is highest (1.92) at the lower end of that range. Within 1.5 eV of the Fermi level it is lowest (0.25) at the Fermi level.", "The remaining notes are on the crystal's structure and ground state.", "The crystal lies 43 meV per atom above another structure of this formula, a measured one (COD 1524168) in space group Fm-3m."]}, "run_times": {"this_property": ["Our DFT code, r²SCAN single point with density of states (8 atoms, 576 k-points, 3,174-point k-mesh for the density of states, spin-polarised): 25 s on 16 vCPUs (AMD EPYC)."]}}